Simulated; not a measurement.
{"material": "AlN with B on 16.7% of the cation sites, as a (0001) film at +2% biaxial strain", "series": ["AlN with 8 X on cation sites, in a cell of 48 formula units, as a film at +2% strain: the element X changes", "AlN with n B on cation sites, in a cell of 48 formula units, as a film at +2% strain: the number n changes", "AlN with 8 B on cation sites, in a cell of 48 formula units, as a film: the strain changes", "Wurtzites with 8 B on cation sites, in a cell of 48 formula units, as a film at +2% strain: the host changes"], "method": "Plane-wave PAW DFT in our DFT code, with static nuclei, in a neutral periodic cell of 48 formula units, Al40B8N48. Structures were searched with the learned potential PET-MAD, which also proposed the steps, and relaxed on r²SCAN+rVV10's forces at the k-point (¼, ¼, ¼). Values in r²SCAN, PBEsol and LDA are each relaxed again in that functional, on its own lattice, and HSE06's are single points on the r²SCAN+rVV10 structures. Energies, gaps and charges are taken on four k-points that include Γ, after a search for lower electronic states, which also tries spin in the main method, and in the others if the gap is narrow. A gap is between the last filled and the first empty level there, a defect's included. The smooth cutoff is centred at 570 eV, or 510 eV in HSE06. The film is a bulk cell with no surfaces, whose plane is held at this strain from the same composition's stress-free wurtzite phase (positive is tensile). Its height is free. The cations are in one fixed quasi-random arrangement. Coordinations are Hoppe's effective ones, with their weighted bond lengths. The dopants' and vacancies' sites aren't searched again in the reversed state, so it can differ in energy. Uniform reversal is a climbing elastic band on which the columns of atoms along c are held in step. The atoms are otherwise free. A barrier is its top over the starting state. That top wasn't tested for a second unstable direction, so a lower way may lie beside it. The polarisation is half the charge that a reversal moves along c, by Berry phases. Those phases, and the images' and the reversed state's energies, are at (¼, ¼, ¼). The steepest slope is the field along c at which the band's own path would run downhill throughout. Nothing is relaxed in a field, so it only estimates the intrinsic coercive field. Real films switch by nuclei and moving walls, at lower fields. The free path holds no atoms, and its barrier depends on the cell's size. It was searched with PET-MAD, on which its way between the saddles rests. The other methods have only the saddle that is highest in the main one.", "known_errors": ["The checks against measurements give mean differences, for r²SCAN+rVV10 unless another method is named. Our marks were set beforehand. A value's is in brackets, and changes between compositions or stresses have to be within 50% of their size, with 80% going the right way.", "The polarisation, against the remanent one of AlScN, AlBN, AlYN, AlGdN, GaScN and ZnMgO films: 7% off on 15 values (mark 10%); the changes are 37% off; 6 of 6 go the right way. This met our marks.", "The steepest slope of a uniform reversal's energy against its polarisation, in stress-free cells, against alloy films' coercive fields: 4.0 times as large on 9 values (mark 50%). This missed our marks. In clamped AlScN it's 6 times. Films switch by nuclei and moving walls.", "That slope's relative changes, against those of coercive fields: the changes are 39% off; 12 of 14 go the right way. This met our marks.", "Barriers have no measured values. Other dopants weren't checked, nor the effects of vacancies.", "VASP's r²SCAN+rVV10 differs by 1% on 6 barriers (of 228 meV per formula unit on average).", "In undoped crystals, on 24 barriers (of 409 meV per formula unit on average), the differences from the RPA are 3% for r²SCAN+rVV10, 4% for r²SCAN, 8% for PBEsol, 4% for LDA and 2% for HSE06.", "The free path is searched twice, the second time harder, and the lower sound one is kept. ", "Our DFT code warns that the Berry phases' mesh is coarse, but 2×2×4 k-points changed 7 polarisations by 0.2% at most.", "Another quasi-random arrangement of the dopants changed 12 uniform barriers by 4% on average, and 19 meV per formula unit at most."], "starting_state": {"r²SCAN+rVV10": {"a_A": 3.079, "c_A": 4.784, "c_over_a": 1.554, "mean_u": 0.3858, "least_and_most_buckling_of_a_column_A": [0.47, 0.77], "volume_per_cation_site_A3": 19.63, "by_element": {"Al": {"coordination": 4.0, "bond_A": 1.895, "bader_charge_e": 2.5}, "B": {"coordination": 3.8, "bond_A": 1.66, "bader_charge_e": 2.17}, "N": {"coordination": 3.6, "bond_A": 1.831, "bader_charge_e": -2.44}}, "mean_stress_in_the_plane_GPa": 9.4}, "gap_eV": {"r²SCAN+rVV10": 4.64, "HSE06": 5.42}}, "uniform_reversal": {"by the layered hexagonal structure": {"motion": "Each buckled layer flattens, and buckles the other way.", "barrier_meV_per_formula_unit": {"r²SCAN+rVV10": 290.8, "r²SCAN": 290.4, "PBEsol": 275.4, "LDA": 284.9, "HSE06": 289.4}, "polarisation_uC_per_cm2": {"r²SCAN+rVV10": 134.7, "r²SCAN": 134.7, "PBEsol": 133.0, "LDA": 134.6}, "steepest_slope_as_a_field_there_and_back_MV_per_cm": {"r²SCAN+rVV10": [31.9, 31.7], "r²SCAN": [32.1, 31.9], "PBEsol": [30.0, 30.1], "LDA": [31.1, 31.0]}, "reversed_state's_energy_meV_per_formula_unit": {"r²SCAN+rVV10": 0.3, "r²SCAN": -0.2, "PBEsol": 1.4, "LDA": 1.5}, "r²SCAN+rVV10": {"anions'_mean_travel_against_the_cations_A": 1.096, "effective_charge_of_an_anion_over_that_travel_e": -3.01, "images": {"charge_switched_uC_per_cm2": [0.0, 4.2, 12.6, 29.2, 56.7, 93.5, 133.6, 176.5, 215.2, 243.5, 259.6, 267.4, 269.5], "energy_meV_per_formula_unit": [0.0, 5.8, 30.7, 92.9, 190.8, 267.6, 291.2, 265.2, 180.3, 77.6, 20.5, 2.6, 0.3], "largest_force_left_eV_per_A": 0.06}}, "top": {"r²SCAN+rVV10": {"a_A": 3.079, "c_A": 4.589, "c_over_a": 1.49, "mean_u": 0.4993, "least_and_most_buckling_of_a_column_A": [-0.02, 0.01], "volume_per_cation_site_A3": 18.83, "by_element": {"Al": {"coordination": 3.7, "bond_A": 1.862, "bader_charge_e": 2.52}, "B": {"coordination": 2.9, "bond_A": 1.521, "bader_charge_e": 2.26}, "N": {"coordination": 2.9, "bond_A": 1.739, "bader_charge_e": -2.47}}, "mean_stress_in_the_plane_GPa": -5.8}, "gap_eV": {"r²SCAN+rVV10": 3.61, "HSE06": 4.34}}}}, "lowest_free_path_found": {"search": "PET-MAD relaxed 10 paths, towards 1 reversed state. The one that was kept, by its r²SCAN+rVV10 top, began as the route by the layered hexagonal structure, taken by single columns. It has 24 high summits in PET-MAD, of which r²SCAN+rVV10 refined 1.", "barrier_meV_per_formula_unit": {"r²SCAN+rVV10": 75.6, "r²SCAN": 72.6, "PBEsol": 72.8, "LDA": 76.1, "HSE06": 72.1}, "r²SCAN+rVV10": {"barrier_eV_per_cell": 3.63, "barrier_over_the_lowest_uniform_one": 0.26, "columns_at_the_top": {"under a fifth of the way": 15, "on their way": 1, "over four fifths of the way": 8}}, "top": {"r²SCAN+rVV10": {"a_A": 3.079, "c_A": 4.843, "c_over_a": 1.573, "mean_u": 0.464, "least_and_most_buckling_of_a_column_A": [-0.69, 0.83], "volume_per_cation_site_A3": 19.87, "by_element": {"Al": {"coordination": 3.9, "bond_A": 1.89, "bader_charge_e": 2.5}, "B": {"coordination": 3.9, "bond_A": 1.654, "bader_charge_e": 2.19}, "N": {"coordination": 3.6, "bond_A": 1.825, "bader_charge_e": -2.45}}, "mean_stress_in_the_plane_GPa": 8.1}, "gap_eV": {"r²SCAN+rVV10": 4.33, "HSE06": 5.08}}}, "changes": {"from": "AlN with B on 16.7% of the cation sites, as a (0001) film at 0% biaxial strain", "the barrier to uniform reversal by the layered hexagonal structure, in meV per formula unit": {"r²SCAN+rVV10": -73.6, "r²SCAN": -68.6, "PBEsol": -76.3, "LDA": -81.7, "HSE06": -71.5, "methods_agree_on_the_sign": "yes"}, "the barrier on the lowest free path found, in meV per formula unit": {"r²SCAN+rVV10": -6.0, "r²SCAN": -5.3, "PBEsol": -6.7, "LDA": -7.2, "HSE06": -5.8, "methods_agree_on_the_sign": "yes"}, "the polarisation that reverses by the layered hexagonal structure, in μC/cm²": {"r²SCAN+rVV10": -8.6, "r²SCAN": -8.3, "PBEsol": -9.2, "LDA": -9.9, "methods_agree_on_the_sign": "yes"}}, "r²SCAN+rVV10_structure_at_the_top_by_the_layered_hexagonal_structure": {"cell_A": [[9.236, 0.0, 0.0], [0.0, 10.665, 0.0], [0.0, 0.0, 9.177]], "fractional_positions": {"Al": "0.9892 0.9997 0.9812; 0.1627 0.2549 0.9789; 0.9902 0.1780 0.2257; 0.1641 0.4266 0.2156; 0.0129 0.9981 0.4612; 0.1757 0.2480 0.4645; 0.0045 0.1631 0.7170; 0.1848 0.4255 0.7261; 0.9934 0.5004 0.9574; 0.1702 0.7442 0.9916; 0.9882 0.6608 0.2232; 0.1730 0.9126 0.2034; 0.0073 0.5008 0.4862; 0.1853 0.7427 0.4517; 0.0157 0.6717 0.7201; 0.1769 0.9083 0.7394; 0.3443 0.9984 0.9723; 0.5074 0.2469 0.9974; 0.3313 0.1595 0.2051; 0.5020 0.4310 0.2203; 0.4817 0.2543 0.4508; 0.3351 0.1740 0.7417; 0.3427 0.5031 0.9785; 0.5122 0.7543 0.9680; 0.5042 0.9058 0.2269; 0.4860 0.7375 0.4746; 0.4923 0.9141 0.7130; 0.8242 0.2436 0.9517; 0.6687 0.1747 0.2459; 0.6534 0.0018 0.4701; 0.8327 0.2582 0.4894; 0.6496 0.1736 0.6985; 0.8278 0.4162 0.7192; 0.6658 0.4972 0.9561; 0.8269 0.7576 0.9542; 0.8229 0.9105 0.2443; 0.6513 0.4990 0.4898; 0.8311 0.7449 0.4891; 0.6554 0.6632 0.7204; 0.8303 0.9234 0.6979", "B": "0.3303 0.9933 0.4689; 0.4925 0.4265 0.7287; 0.3446 0.6582 0.1913; 0.3339 0.5017 0.4625; 0.3438 0.6647 0.7519; 0.6677 0.9994 0.9722; 0.8301 0.4281 0.2239; 0.6719 0.6552 0.2204", "N": "0.9972 0.9961 0.2248; 0.1687 0.2543 0.2267; 0.9985 0.1702 0.4604; 0.1929 0.4254 0.4698; 0.0074 0.9943 0.7166; 0.1666 0.2557 0.7159; 0.9962 0.1681 0.9815; 0.1657 0.4227 0.9719; 0.9750 0.4879 0.2246; 0.1926 0.7364 0.2164; 0.0053 0.6714 0.4564; 0.1931 0.9200 0.4666; 0.0080 0.5038 0.7182; 0.1979 0.7339 0.7263; 0.9943 0.6700 0.9867; 0.1600 0.9132 0.9752; 0.3414 0.9922 0.1853; 0.4952 0.2521 0.2274; 0.3326 0.1355 0.4701; 0.4720 0.4286 0.4406; 0.3362 0.0047 0.7550; 0.4895 0.2831 0.7192; 0.3329 0.1727 0.9760; 0.5089 0.4139 0.0062; 0.3291 0.5220 0.1925; 0.5110 0.7220 0.2183; 0.3330 0.6349 0.4681; 0.4676 0.9154 0.4655; 0.3593 0.5109 0.7497; 0.4756 0.7434 0.7251; 0.3433 0.6744 0.9733; 0.5325 0.9251 0.9731; 0.6624 0.0042 0.2573; 0.8235 0.2850 0.2223; 0.6588 0.1798 0.4724; 0.8306 0.4257 0.5061; 0.6561 0.0017 0.6834; 0.8303 0.2407 0.7179; 0.6636 0.1409 0.9712; 0.8301 0.4125 0.9356; 0.6902 0.5128 0.2266; 0.8013 0.7380 0.2220; 0.6604 0.6683 0.5072; 0.8370 0.9150 0.4707; 0.6357 0.4860 0.7178; 0.8406 0.7519 0.7200; 0.6696 0.6628 0.9371; 0.8081 0.9301 0.9709"}}, "run_times": ["one route's r²SCAN+rVV10 relaxations and elastic bands in our DFT code, with starts and steps from PET-MAD (96 atoms): 637 s on 8 vCPUs (AMD EPYC).", "a search for paths with PET-MAD, and its r²SCAN+rVV10 saddles in our DFT code, 2 runs (96 atoms): 2,963 to 7,035 s each on 16 vCPUs (AMD EPYC).", "r²SCAN+rVV10 single points in our DFT code, with a search for lower electronic states and Bader charges (96 atoms): 112 s on 16 vCPUs (AMD EPYC).", "the phases, bands and saddle relaxed again in r²SCAN, in our DFT code, with steps from PET-MAD (96 atoms): 469 s on 8 vCPUs (AMD EPYC).", "r²SCAN single points in our DFT code, with a search for lower electronic states (96 atoms): 68 s on 16 vCPUs (Intel Xeon).", "the phases, bands and saddle relaxed again in PBEsol, in our DFT code, with steps from PET-MAD (96 atoms): 347 s on 8 vCPUs (AMD EPYC).", "PBEsol single points in our DFT code, with a search for lower electronic states (96 atoms): 60 s on 16 vCPUs (Intel Xeon).", "the phases, bands and saddle relaxed again in LDA, in our DFT code, with steps from PET-MAD (96 atoms): 428 s on 8 vCPUs (AMD EPYC).", "LDA single points in our DFT code, with a search for lower electronic states (96 atoms): 22 s on 16 vCPUs (AMD EPYC).", "HSE06 single points in our DFT code, with a search for lower electronic states (96 atoms): 29 s on one H200.", "r²SCAN+rVV10 single points in our DFT code, with a search for lower electronic states and Berry phases (96 atoms): 61 s on 16 vCPUs (AMD EPYC).", "r²SCAN single points in our DFT code, with a search for lower electronic states and Berry phases (96 atoms): 114 s on 16 vCPUs (Intel Xeon).", "PBEsol single points in our DFT code, with a search for lower electronic states and Berry phases (96 atoms): 62 s on 16 vCPUs (AMD EPYC).", "LDA single points in our DFT code, with a search for lower electronic states and Berry phases (96 atoms): 42 s on 16 vCPUs (AMD EPYC)."]}